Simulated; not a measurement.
{"step": "MoI* → Mo* + I*", "face": "Mo(111)", "about": "Part of a network of reactions for the thermal atomic layer deposition of Mo on itself. The slab was cut from the crystal at rev-vdW-DF2's lattice (a = 3.149 Å), and is 9.7 Å thick, with its lowest 50% of atoms held. In rev-vdW-DF2 its surface energy is 8% above that of the lowest face that was tried, (110). In rev-vdW-DF2's tests of this slab with Cl, CO and an adatom, a finer k-mesh than the energies' moved an energy of adsorption by up to 0.03 eV (1.5%), a wider cell (where the site was the same) by 0.010 eV (0.6%), and more held layers by 0.06 eV (3.7%), where the percentages are of those energies' mean size.", "method": "Plane-wave PAW DFT in our DFT code. rev-vdW-DF2 made the structures and vibrations, from starts that learned potentials proposed, and r²SCAN+rVV10, optB88-vdW and RPBE are single points on those structures. optB88-vdW is close kin to rev-vdW-DF2, so their agreement shows little, and RPBE has no dispersion, so it binds large fragments too weakly. A star marks what is adsorbed. Each fragment is alone in its cell on a clean face, where a film that grows is crowded and rough. Energies are electronic, with no zero-point energy unless they say so. The slab is Mo84, with its lowest 42 atoms held, in a cell of 1.20 nm² by 25 Å, with a dipole correction. Its k-mesh is 2×2 shifted for structures and 3×3 shifted for energies, which are extrapolated from a Gaussian smearing of 0.2 eV. Each energy had a search for lower electronic states. rev-vdW-DF2's also tested for a magnet, and the other methods have spin only where it found one. Wavenumbers are with the slab held still, so by the reduced mass the stretch of a bond to one of its atoms is too low, by up to about half where that atom is much the lighter. Reactants and products are each at their lowest found, and apart, from runs that aren't among those timed here. Atoms count as bonded within 1.22 times the sum of their covalent radii plus 0.1 Å, and hollows of different stacking aren't told apart.", "search": "The learned potential PET-MAD began 18 scans and 40 guesses with the bonds half made, and refined the lowest, which it also tried at 24 other places. Another learned potential climbed from 32 copies of the lowest tops. DFT tried 2 of the lowest paths, and a lower one may exist. Moves between sites and conformers are taken to be faster than the step. One calculator jumped between all these structures, which is the likely cause of any warning on its trajectory's energy.", "known_errors": ["Against 15 barriers of small molecules on Ru, Rh, Ir and NiAl, derived from measurements (three are those of functionals that match molecular beams, one of them RPBE), the mean absolute error was 0.41 eV (46% of the mean size) in rev-vdW-DF2, 0.50 (55%) in r²SCAN+rVV10, 0.35 (39%) in optB88-vdW and 0.16 (18%) in RPBE. On average rev-vdW-DF2 put the 7 from the gas 0.56 eV (77%) too low, the 5 splittings on the surface 0.29 eV (31%) too low and the 3 recombinations 0.28 eV (22%) too high. In rev-vdW-DF2, 29 differences between them of over 0.2 eV (0.87 on average) were 58% off, and 86% had the right sign. So rev-vdW-DF2 missed our pass mark (0.2 eV and 25%, with differences under 50% off and 85% right in sign). RPBE met it. Trends between faces are barely tested. No measured case had a halogen, a precursor or a large ligand, or was on Mo or a silicide.", "In all 26 whole reactions that were checked against tabulated enthalpies (of metal halides, carbonyls and RuO₄), all four methods put the way from the gaseous precursor to the film too far uphill, by a mean 1.6 to 1.9 eV a molecule (47% to 57% of the mean size). Their spread doesn't show this error, and how it's shared among the steps is unknown.", "A random 162 steps were searched again on PET-MAD alone, about three times as hard and from another seed. In rev-vdW-DF2 its top was over 0.1 eV lower (about 14% of a typical barrier) in 24, and that much higher in 11. Only 10 of the lower ones were converged saddles that lead to the products, and those were at most 0.5 eV lower.", "As a test of the program alone, VASP made r²SCAN+rVV10 single points on the same structures for 1099 steps of smaller fragments without spin. Its barriers differed from our DFT code's by a mean 0.004 eV (0.6% of their mean size), and by at most 0.03."], "outcome": "The top is a saddle that was converged on DFT's forces, with a negative curvature along its mode. DFT relaxations from its two sides gave the structures before and after it. Those could stop at 0.05 eV/Å, so either may be a shelf and no true minimum.", "top_above_the_reactants_eV": {"rev-vdW-DF2": 0.23, "r²SCAN+rVV10": 0.33, "optB88-vdW": 0.22, "RPBE": 0.29, "range": "0.11 eV, 41% of their mean size (0.11 eV without RPBE)"}, "reaction_energy_eV": {"rev-vdW-DF2": -0.11, "r²SCAN+rVV10": -0.1, "optB88-vdW": -0.14, "RPBE": -0.13, "range": "0.04 eV, 33% of their mean size (0.04 eV without RPBE)", "signs": "agree"}, "rates": {"about": "By transition-state theory, at kT/h over the highest in free energy of the top and the two sides, with no tunnelling, diffusion or count of equivalent paths. Where two fragments meet, a constant is per site, and is to be multiplied by both coverages. The adsorbate's atoms vibrate harmonically on a rigid slab, with imaginary modes and those under 50 cm⁻¹ raised to that, which understates the entropy of what is loosely bound.", "°C": [200, 300, 400], "forward": {"rev-vdW-DF2_zero_point_change_to_the_top_eV": 0.0, "rev-vdW-DF2_prefactor_over_the_top_at_300_°C_per_s": "1.4e+12", "log10_rate_constant_per_s": {"rev-vdW-DF2": [9.7, 10.1, 10.4], "r²SCAN+rVV10": [8.7, 9.3, 9.7], "optB88-vdW": [9.8, 10.2, 10.5], "RPBE": [9.1, 9.6, 10.0], "range": [1.1, 0.9, 0.8], "range_without_RPBE": [1.1, 0.9, 0.8]}}, "backward": {"rev-vdW-DF2_zero_point_change_to_the_top_eV": 0.0, "rev-vdW-DF2_prefactor_over_the_top_at_300_°C_per_s": "1.4e+12", "log10_rate_constant_per_s": {"rev-vdW-DF2": [8.5, 9.2, 9.6], "r²SCAN+rVV10": [7.6, 8.4, 9.0], "optB88-vdW": [8.3, 9.0, 9.4], "RPBE": [7.7, 8.5, 9.0], "range": [0.9, 0.8, 0.6], "range_without_RPBE": [0.9, 0.8, 0.6]}}}, "in_rev-vdW-DF2": {"apart": {"MoI*": "Mo to 7 Mo; I to 3 Mo", "Mo*": "Mo to 7 Mo", "I*": "I to 3 Mo"}, "along_the_path": {"before": {"eV_against_the_top_on_the_structures_mesh": -0.24, "parting_Mo1–I2_Å": 3.02, "bonded": "Mo to 7 Mo; I to 3 Mo"}, "top": {"eV_against_the_top_on_the_structures_mesh": 0.0, "parting_Mo1–I2_Å": 4.2, "bonded": "Mo to 7 Mo; I to 3 Mo"}, "after": {"eV_against_the_top_on_the_structures_mesh": -0.03, "parting_Mo1–I2_Å": 4.52, "bonded": "Mo to 7 Mo; I to 4 Mo"}}, "at_the_top": {"bonds_to_the_slab_Å": {"Mo1–Mo(s)": [2.41, 2.61, 2.67, 2.71, 3.02, 3.02, 3.05], "I2–Mo(s)": [2.92, 2.94, 3.24]}, "bader_charge_e": -0.58, "bader_charges_e": {"Mo1": -0.14, "I2": -0.44}, "work_function_eV": {"clean": 4.27, "with_it": 4.25}, "d_band_centre_of_the_bonded_atoms_when_clean_eV": -0.16, "largest_move_of_a_slab_atom_Å": 0.14, "wavenumbers_cm-1": "32i 71 84 115 122 204", "structure_Å": "Mo1 0.00 0.00 0.85; I2 -0.52 -4.05 1.83; Mo(s) 0.00 -0.05 -1.56; Mo(s) 0.86 -2.51 -0.66; Mo(s) 1.74 1.94 -0.67; Mo(s) -2.57 0.46 -0.68; Mo(s) -1.66 -2.00 0.09; Mo(s) 2.50 -0.50 0.07; Mo(s) -0.80 2.36 0.07; Mo(s) 1.65 -4.91 0.05"}}, "run_times": ["a search for a fragment's poses with the learned potential PET-MAD (86 atoms): 215 s on 16 vCPUs (Intel Xeon).", "a search for a step's saddles with the learned potential PET-MAD (86 atoms): 389 s on 16 vCPUs (AMD EPYC).", "rev-vdW-DF2 search for a saddle and its ends in our DFT code, with the learned potential PET-MAD choosing the steps (86 atoms): 4,057 s on 16 vCPUs (Intel Xeon).", "rev-vdW-DF2 relaxation of a slab in our DFT code (84 atoms): 71 s on 16 vCPUs (Intel Xeon).", "rev-vdW-DF2 single point on a slab in our DFT code, with a search for lower electronic states, 3 runs (84 to 86 atoms): 55 to 929 s each on 16 vCPUs (AMD EPYC, Intel Xeon).", "r²SCAN+rVV10 single point on a slab in our DFT code, with a search for lower electronic states, 2 runs (84 to 86 atoms): 183 to 222 s each on 16 vCPUs (AMD EPYC).", "optB88-vdW single point on a slab in our DFT code, with a search for lower electronic states, 2 runs (84 to 86 atoms): 81 to 83 s each on 16 vCPUs (AMD EPYC, Intel Xeon).", "RPBE single point on a slab in our DFT code, with a search for lower electronic states, 2 runs (84 to 86 atoms): 61 to 168 s each on 16 vCPUs (AMD EPYC, Intel Xeon).", "searches for saddles and their ends with a learned potential, and not DFT (86 atoms): 19 s on one shared H100.", "rev-vdW-DF2 force constants of an adsorbate by finite differences in our DFT code (86 atoms): 206 s on 16 vCPUs (AMD EPYC)."]}